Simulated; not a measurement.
{"formula": "LaCoRhGa2", "space_group": "P2_1/m", "property": "plasma frequency and Fermi velocity", "method": {"name": "r²SCAN", "program": "The DFT code and BoltzTraP2 26.3.1", "known_error": "In our tests on 28 metals, its plasma frequencies missed the measured ones by 13% in the median and were mostly too high, most of all in the magnets Fe and FeSn, at 1.7 and 2.6 times the measured."}, "notes": ["BoltzTraP2 interpolated the bands from 840 irreducible k-points. The sums over the Fermi surface are at 300 K, without spin–orbit coupling. The plasma frequency is Drude's, unscreened. All electrons are taken to have one mean free path λ, which isn't calculated. Correlations that make electrons heavier are left out.", "These are the figures of the magnetic order that is given, and can change much with that order.", "The remaining notes are on the crystal's structure and ground state.", "r²SCAN puts the magnetic metals Cr, Fe and Co too low in energy beside many of their compounds, so one that has been made can seem unstable, most of all where that element is among its competing phases.", "r²SCAN can give a metal moments that are too large, or that the real one lacks, and can choose the wrong order."], "values": {"plasma_frequency_eV": 2.4, "rms_fermi_velocity_1e5_m_per_s": 2.62, "resistivity_times_mean_free_path_1e-16_ohm_m2": 24.6, "lowest_plasma_frequency_eV": 1.85, "highest_plasma_frequency_eV": 2.78, "resistivity_times_mean_free_path_along_best_axis_1e-16_ohm_m2": 17.6, "resistivity_times_mean_free_path_along_worst_axis_1e-16_ohm_m2": 36.6}, "structure": {"cell": {"a": 4.426, "b": 4.315, "c": 9.445, "beta": 90.32}, "sites": [["La", "2e", 0.2335, 0.25, 0.2586], ["Co", "2e", 0.1813, 0.25, 0.8959], ["Rh", "2e", 0.7472, 0.25, 0.5013], ["Ga", "2e", 0.2495, 0.25, 0.636], ["Ga", "2e", 0.6974, 0.25, 0.9979]], "relaxed_in": "r²SCAN", "starting_structure": "a calculated one from the Open Quantum Materials Database"}, "ground_state": {"method": "r²SCAN", "program": "dft", "energy_above_hull_meV_per_atom": 113, "magnetic_order": "antiferromagnetic"}, "notes_on_the_results": {"notes": ["The plasma frequency is 2.78 eV along b, 2.47 at 24° from the normal to the bc plane and 1.85 along [10−1], with a root mean square of 2.40. On their own k-mesh, these sums have 0.58 states per eV and atom at the Fermi level.", "The resistivity times λ is 17.6 × 10⁻¹⁶ Ω m² along b, 26.6 at 23° from the normal to the bc plane and 36.6 at 2° from [10−1], with a harmonic mean of 24.6.", "The remaining notes are on the crystal's structure and ground state.", "The crystal's relaxation began in space group P4/nmm with 10 atoms in the primitive cell, and didn't keep that symmetry."]}, "run_times": {"this_property": ["r²SCAN single point with band energies, 6 runs (10 atoms, 486 k-points, spin-polarised): from 66 s (bands at 125 k-points) to 99 s (bands at 420 k-points) on 16 vCPUs (AMD EPYC), summing to 8.8 min.", "BoltzTraP2, band interpolation and Boltzmann transport, 3 runs (10 atoms): from 5 s (14 bands, 125 irreducible k-points) to 8 s (16 bands, 840 irreducible k-points) on 4 vCPUs (AMD EPYC), summing to 19 s.", "Together these used 2.4 vCPU-hours."]}}